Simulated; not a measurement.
{"series": "The cleavage of L1₀ crystals on (1 1 1)", "what_changes": "the crystal", "about": "These values are gathered from the members' own records, and the series may have further members that aren't given here. A pair of members is compared in the methods that have both. The methods disagree on it if two put it in opposite orders, each by more than any stated margin, and it's otherwise too close to tell if one is within that margin. Signs are counted likewise. A percentage is null where the mean size is within the margin. Agreement between methods doesn't show that they're right.", "quantities": [{"quantity": "the lowest relaxed work of separation, in J/m²", "methods_and_checks": ["The work of separation is the energy to part the crystal at a cut, per unit area, and so is the sum of the two new faces' energies. The rigid one moves the two sides apart with no atom relaxed, and the traction is its slope with the opening. r²SCAN relaxed a member in VASP 6.6.1 (a patched build), and any other functional is a single point on its structures, strained to its own lattice but for HSE06 and r²SCAN+rVV10. The main method missed its check against published measurements, most of them taken from abstracts or at second hand: Griffith's toughness was off by 64% (1.3 MPa√m) at the median of 12 measured planes of metallic crystals, and too low in 9, as plastic flow adds to the real one, and the order was right in 60% of the pairs whose measurements differ by over 30%. The plane of lowest toughness was one that is seen to cleave most readily in 36 of 47 crystals."], "members": [{"member": "TiAl", "note": "From either of two starts, a single point for PBEsol's value kept under half the moments of the state that it repeats, so it may be another magnetic state's. From either of two starts, a single point for RPBE's value kept under half the moments of the state that it repeats, so it may be another magnetic state's. r²SCAN gave the host's atoms at the faces moments of up to 0.98 μB, though the crystal isn't a magnet. It tends to overstate metals' magnetism.", "r2SCAN": 3.4, "PBEsol": 3.8, "RPBE": 3.1, "r2SCAN+rVV10": 3.77}, {"member": "CuAu", "r2SCAN": 2.23, "PBEsol": 2.47, "RPBE": 1.493, "r2SCAN+rVV10": 2.86}], "agreement": {"margin": 0.03, "all methods": {"on_each_member's_sign": {"agree": 2, "disagree": 0}, "on_each_pair's_order": {"agree": 1, "disagree": 0}}, "PBEsol against r2SCAN": {"on_each_member's_sign": {"agree": 2, "disagree": 0}, "on_each_pair's_order": {"agree": 1, "disagree": 0}, "mean_difference": 0.32, "mean_absolute_difference_as_percent_of_the_mean_size": 11.4, "mean_absolute_difference_in_changes_between_members_as_percent_of_their_mean_size": 13.7}, "RPBE against r2SCAN": {"on_each_member's_sign": {"agree": 2, "disagree": 0}, "on_each_pair's_order": {"agree": 1, "disagree": 0}, "mean_difference": -0.518, "mean_absolute_difference_as_percent_of_the_mean_size": 18.4, "mean_absolute_difference_in_changes_between_members_as_percent_of_their_mean_size": 37.4}, "r2SCAN+rVV10 against r2SCAN": {"on_each_member's_sign": {"agree": 2, "disagree": 0}, "on_each_pair's_order": {"agree": 1, "disagree": 0}, "mean_difference": 0.5, "mean_absolute_difference_as_percent_of_the_mean_size": 17.8, "mean_absolute_difference_in_changes_between_members_as_percent_of_their_mean_size": 22.2}}}, {"quantity": "the rigid work of separation, in J/m²", "methods_and_checks": ["The work of separation is the energy to part the crystal at a cut, per unit area, and so is the sum of the two new faces' energies. The rigid one moves the two sides apart with no atom relaxed, and the traction is its slope with the opening. r²SCAN relaxed a member in VASP 6.6.1 (a patched build), and any other functional is a single point on its structures, strained to its own lattice but for HSE06 and r²SCAN+rVV10. The main method missed its check against published measurements, most of them taken from abstracts or at second hand: Griffith's toughness was off by 64% (1.3 MPa√m) at the median of 12 measured planes of metallic crystals, and too low in 9, as plastic flow adds to the real one, and the order was right in 60% of the pairs whose measurements differ by over 30%. The plane of lowest toughness was one that is seen to cleave most readily in 36 of 47 crystals."], "members": [{"member": "TiAl", "note": "From either of two starts, a single point for PBEsol's value kept under half the moments of the state that it repeats, so it may be another magnetic state's. From either of two starts, a single point for RPBE's value kept under half the moments of the state that it repeats, so it may be another magnetic state's. r²SCAN gave the host's atoms at the faces moments of up to 0.98 μB, though the crystal isn't a magnet. It tends to overstate metals' magnetism.", "r2SCAN": 3.52, "PBEsol": 3.86, "RPBE": 3.19, "r2SCAN+rVV10": 3.89}, {"member": "CuAu", "r2SCAN": 2.27, "PBEsol": 2.51, "RPBE": 1.531, "r2SCAN+rVV10": 2.9}], "agreement": {"margin": 0.03, "all methods": {"on_each_member's_sign": {"agree": 2, "disagree": 0}, "on_each_pair's_order": {"agree": 1, "disagree": 0}}, "PBEsol against r2SCAN": {"on_each_member's_sign": {"agree": 2, "disagree": 0}, "on_each_pair's_order": {"agree": 1, "disagree": 0}, "mean_difference": 0.29, "mean_absolute_difference_as_percent_of_the_mean_size": 10.0, "mean_absolute_difference_in_changes_between_members_as_percent_of_their_mean_size": 8.0}, "RPBE against r2SCAN": {"on_each_member's_sign": {"agree": 2, "disagree": 0}, "on_each_pair's_order": {"agree": 1, "disagree": 0}, "mean_difference": -0.535, "mean_absolute_difference_as_percent_of_the_mean_size": 18.5, "mean_absolute_difference_in_changes_between_members_as_percent_of_their_mean_size": 32.7}, "r2SCAN+rVV10 against r2SCAN": {"on_each_member's_sign": {"agree": 2, "disagree": 0}, "on_each_pair's_order": {"agree": 1, "disagree": 0}, "mean_difference": 0.5, "mean_absolute_difference_as_percent_of_the_mean_size": 17.3, "mean_absolute_difference_in_changes_between_members_as_percent_of_their_mean_size": 20.8}}}, {"quantity": "the peak of the rigid traction, in GPa", "methods_and_checks": ["The work of separation is the energy to part the crystal at a cut, per unit area, and so is the sum of the two new faces' energies. The rigid one moves the two sides apart with no atom relaxed, and the traction is its slope with the opening. r²SCAN relaxed a member in VASP 6.6.1 (a patched build), and any other functional is a single point on its structures, strained to its own lattice but for HSE06 and r²SCAN+rVV10. The main method missed its check against published measurements, most of them taken from abstracts or at second hand: Griffith's toughness was off by 64% (1.3 MPa√m) at the median of 12 measured planes of metallic crystals, and too low in 9, as plastic flow adds to the real one, and the order was right in 60% of the pairs whose measurements differ by over 30%. The plane of lowest toughness was one that is seen to cleave most readily in 36 of 47 crystals."], "members": [{"member": "TiAl", "note": "From either of two starts, a single point for PBEsol's value kept under half the moments of the state that it repeats, so it may be another magnetic state's. From either of two starts, a single point for RPBE's value kept under half the moments of the state that it repeats, so it may be another magnetic state's. r²SCAN gave the host's atoms at the faces moments of up to 0.98 μB, though the crystal isn't a magnet. It tends to overstate metals' magnetism.", "r2SCAN": 23.7, "PBEsol": 24.2, "RPBE": 21.3, "r2SCAN+rVV10": 24.5}, {"member": "CuAu", "r2SCAN": 16.3, "PBEsol": 19.0, "RPBE": 13.0, "r2SCAN+rVV10": 18.3}], "agreement": {"margin": 0.3, "all methods": {"on_each_member's_sign": {"agree": 2, "disagree": 0}, "on_each_pair's_order": {"agree": 1, "disagree": 0}}, "PBEsol against r2SCAN": {"on_each_member's_sign": {"agree": 2, "disagree": 0}, "on_each_pair's_order": {"agree": 1, "disagree": 0}, "mean_difference": 1.6, "mean_absolute_difference_as_percent_of_the_mean_size": 8.0, "mean_absolute_difference_in_changes_between_members_as_percent_of_their_mean_size": 29.7}, "RPBE against r2SCAN": {"on_each_member's_sign": {"agree": 2, "disagree": 0}, "on_each_pair's_order": {"agree": 1, "disagree": 0}, "mean_difference": -2.85, "mean_absolute_difference_as_percent_of_the_mean_size": 14.2, "mean_absolute_difference_in_changes_between_members_as_percent_of_their_mean_size": 12.2}, "r2SCAN+rVV10 against r2SCAN": {"on_each_member's_sign": {"agree": 2, "disagree": 0}, "on_each_pair's_order": {"agree": 1, "disagree": 0}, "mean_difference": 1.4, "mean_absolute_difference_as_percent_of_the_mean_size": 7.0, "mean_absolute_difference_in_changes_between_members_as_percent_of_their_mean_size": 16.2}}}, {"quantity": "Griffith's toughness at its least, in MPa√m", "methods_and_checks": ["The work of separation is the energy to part the crystal at a cut, per unit area, and so is the sum of the two new faces' energies. The rigid one moves the two sides apart with no atom relaxed, and the traction is its slope with the opening. r²SCAN relaxed a member in VASP 6.6.1 (a patched build), and any other functional is a single point on its structures, strained to its own lattice but for HSE06 and r²SCAN+rVV10. The main method missed its check against published measurements, most of them taken from abstracts or at second hand: Griffith's toughness was off by 64% (1.3 MPa√m) at the median of 12 measured planes of metallic crystals, and too low in 9, as plastic flow adds to the real one, and the order was right in 60% of the pairs whose measurements differ by over 30%. The plane of lowest toughness was one that is seen to cleave most readily in 36 of 47 crystals."], "members": [{"member": "TiAl", "note": "From either of two starts, a single point for PBEsol's value kept under half the moments of the state that it repeats, so it may be another magnetic state's. From either of two starts, a single point for RPBE's value kept under half the moments of the state that it repeats, so it may be another magnetic state's. r²SCAN gave the host's atoms at the faces moments of up to 0.98 μB, though the crystal isn't a magnet. It tends to overstate metals' magnetism.", "r2SCAN": 0.84}, {"member": "CuAu", "r2SCAN": 0.397}]}]}